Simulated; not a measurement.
{"formula": "BaSn2O3", "space_group": "C2/c", "property": "infrared spectrum", "method": {"name": "r²SCAN, from the harmonic vibrations at Γ and the Born charges", "program": "dft", "known_error": "In our tests of r²SCAN on 200 measured infrared and Raman lines of 41 crystals, half of the frequencies were within 1.6% and nine in ten within 7%, soft ones worst, but no intensity was compared with a measurement."}, "notes": ["By symmetry, the optical modes are 8Ag + 10Bg, seen in Raman spectra alone; and 7Au + 8Bu, seen in infrared spectra alone.", "The lines are at their harmonic, transverse frequencies. Stability away from Γ wasn't calculated. Intensities are areas, averaged over directions and for a mole of the formula as it's written. A relative one has the largest as 100, and is null where symmetry forbids the line. Brackets give the direction of the field that is absorbed. Only the main shares of the kinetic energy are given. A line with no motion named may still stretch bonds.", "The values leave out spin–orbit coupling.", "The remaining notes are on the crystal's structure and ground state.", "The gap in r²SCAN is typically 20 to 30% too narrow, by our tests."], "caution": "Some of these results are doubtful; see the notes after them.", "structure": {"cell": {"a": 5.691, "b": 10.82, "c": 8.151, "beta": 90.76}, "sites": [["Ba", "4e", 0, 0.0126, 0.25], ["Sn", "8f", 0.0064, 0.3239, 0.5066], ["O", "4e", 0, 0.6282, 0.25], ["O", "8f", 0.1342, 0.1419, 0.5191]], "relaxed_in": "r²SCAN", "starting_structure": "a calculated one from the Open Quantum Materials Database"}, "values": {"infrared_active_lines": 15, "strongest_line_cm-1": 415, "its_intensity_km_per_mol": 1329, "total_intensity_km_per_mol": 4465, "highest_polar_longitudinal_frequency_cm-1": 673, "lines": [{"frequency_cm-1": 34, "symmetry": "Bu (⊥ b)", "relative_intensity": 4, "raman_active": false, "kinetic_energy": "O 57%, Ba 24%, Sn 19%"}, {"frequency_cm-1": 48, "symmetry": "Bg", "relative_intensity": null, "raman_active": true, "kinetic_energy": "Ba 86%"}, {"frequency_cm-1": 56, "symmetry": "Bg", "relative_intensity": null, "raman_active": true, "kinetic_energy": "Sn 78%, O 15%"}, {"frequency_cm-1": 57, "symmetry": "Bu (⊥ b)", "relative_intensity": 3, "raman_active": false, "kinetic_energy": "Sn 57%, Ba 34%"}, {"frequency_cm-1": 65, "symmetry": "Au (∥ b)", "relative_intensity": 0, "raman_active": false, "kinetic_energy": "Sn 80%"}, {"frequency_cm-1": 77, "symmetry": "Ag", "relative_intensity": null, "raman_active": true, "kinetic_energy": "Ba 85%"}, {"frequency_cm-1": 94, "symmetry": "Bg", "relative_intensity": null, "raman_active": true, "kinetic_energy": "Sn 93%"}, {"frequency_cm-1": 96, "symmetry": "Ag", "relative_intensity": null, "raman_active": true, "kinetic_energy": "Sn 83%"}, {"frequency_cm-1": 107, "symmetry": "Bu (⊥ b)", "relative_intensity": 3, "raman_active": false, "kinetic_energy": "Sn 51%, Ba 44%"}, {"frequency_cm-1": 124, "symmetry": "Au (∥ b)", "relative_intensity": 8, "raman_active": false, "kinetic_energy": "Ba 56%, Sn 31%"}, {"frequency_cm-1": 138, "symmetry": "Bg", "relative_intensity": null, "raman_active": true, "kinetic_energy": "Ba 66%, Sn 19%"}, {"frequency_cm-1": 143, "symmetry": "Bu (⊥ b)", "relative_intensity": 3, "raman_active": false, "kinetic_energy": "O 43%, Ba 32%, Sn 26%"}, {"frequency_cm-1": 153, "symmetry": "Ag", "relative_intensity": null, "raman_active": true, "kinetic_energy": "Sn 56%, O 41%"}, {"frequency_cm-1": 154, "symmetry": "Au (∥ b)", "relative_intensity": 0, "raman_active": false, "kinetic_energy": "Sn 76%, O 21%"}, {"frequency_cm-1": 154, "symmetry": "Bg", "relative_intensity": null, "raman_active": true, "kinetic_energy": "O 50%, Ba 35%"}, {"frequency_cm-1": 211, "symmetry": "Ag", "relative_intensity": null, "raman_active": true, "kinetic_energy": "Sn 89%"}, {"frequency_cm-1": 228, "symmetry": "Ag", "relative_intensity": null, "raman_active": true, "kinetic_energy": "O 52%, Sn 45%"}, {"frequency_cm-1": 228, "symmetry": "Bg", "relative_intensity": null, "raman_active": true, "kinetic_energy": "Sn 72%, O 23%"}, {"frequency_cm-1": 263, "symmetry": "Bg", "relative_intensity": null, "raman_active": true, "kinetic_energy": "O 95%"}, {"frequency_cm-1": 264, "symmetry": "Au (∥ b)", "relative_intensity": 7, "raman_active": false, "kinetic_energy": "O 76%, Sn 24%"}, {"frequency_cm-1": 281, "symmetry": "Ag", "relative_intensity": null, "raman_active": true, "kinetic_energy": "O 91%"}, {"frequency_cm-1": 300, "symmetry": "Bu (⊥ b)", "relative_intensity": 31, "raman_active": false, "kinetic_energy": "O 91%"}, {"frequency_cm-1": 336, "symmetry": "Au (∥ b)", "relative_intensity": 3, "raman_active": false, "kinetic_energy": "O 87%"}, {"frequency_cm-1": 403, "symmetry": "Bu (⊥ b)", "relative_intensity": 29, "raman_active": false, "kinetic_energy": "O 88%", "motion": "stretches Sn–O"}, {"frequency_cm-1": 408, "symmetry": "Au (∥ b)", "relative_intensity": 48, "raman_active": false, "kinetic_energy": "O 90%", "motion": "stretches Sn–O"}, {"frequency_cm-1": 411, "symmetry": "Bg", "relative_intensity": null, "raman_active": true, "kinetic_energy": "O 94%", "motion": "stretches Sn–O"}, {"frequency_cm-1": 414, "symmetry": "Ag", "relative_intensity": null, "raman_active": true, "kinetic_energy": "O 95%", "motion": "stretches Sn–O"}, {"frequency_cm-1": 415, "symmetry": "Bu (⊥ b)", "relative_intensity": 100, "raman_active": false, "kinetic_energy": "O 89%", "motion": "stretches Sn–O"}, {"frequency_cm-1": 439, "symmetry": "Au (∥ b)", "relative_intensity": 9, "raman_active": false, "kinetic_energy": "O 90%", "motion": "stretches Sn–O"}, {"frequency_cm-1": 500, "symmetry": "Bg", "relative_intensity": null, "raman_active": true, "kinetic_energy": "O 96%", "motion": "stretches Sn–O"}, {"frequency_cm-1": 536, "symmetry": "Ag", "relative_intensity": null, "raman_active": true, "kinetic_energy": "O 97%", "motion": "stretches Sn–O"}, {"frequency_cm-1": 595, "symmetry": "Bu (⊥ b)", "relative_intensity": 87, "raman_active": false, "kinetic_energy": "O 94%", "motion": "stretches Sn–O"}, {"frequency_cm-1": 635, "symmetry": "Bg", "relative_intensity": null, "raman_active": true, "kinetic_energy": "O 94%", "motion": "stretches Sn–O"}]}, "ground_state": {"method": "r²SCAN", "program": "dft", "energy_above_hull_meV_per_atom": 83, "magnetic_order": "none"}, "notes_on_the_results": {"notes": ["The second strongest line, at 595 cm⁻¹, is 87% as strong as the strongest, so a small error could make them change places.", "The Born charges, as means over directions and each element's atoms, are 2.89 for Ba, 2.23 for Sn and −2.45 for O."]}, "run_times": {"this_property": ["r²SCAN DFPT Γ-point phonons, permittivity and Born charges with their ground state (12 atoms, 60 k-points, 960-point k-mesh for the field's response in a reduced basis): 12 min on 16 vCPUs (Intel Xeon)."]}}